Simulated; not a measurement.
{"formula": "MgZnNI", "space_group": "Pnma", "property": "phonon spectrum", "method": {"name": "harmonic phonons by finite displacements in r²SCAN", "program": "The DFT code for the forces and phonopy 4.13 for the interpolation, with our own scripts for the force constants and sums", "known_error": "In our tests of r²SCAN on insulators without moments, the highest optical frequency at Γ, without any longitudinal shift, was typically 1.3% from the measured one (91 crystals) and the entropy at 298 K 1.2% (62), with nine in ten within about 6 and 4%, but one soft polar mode was 30% too low."}, "notes": ["The force constants are from frozen waves at 8 distinct wavevectors, on a superlattice that is at least 12 Å across.", "The LO–TO splitting is from Born charges and ε∞ found by perturbation theory with r²SCAN.", "The optical frequencies at Γ are without the shift of the longitudinal modes.", "The sums over the modes are given whether or not the crystal survives to each temperature, and leave out anharmonicity and thermal expansion.", "An instability between the calculated wavevectors could be missed, as could a weak one to a uniform strain.", "The Debye temperature is that of a Debye spectrum with the same mean frequency, and can lie far from the usual one, which rests on the sound waves.", "The dispersion's lines are in the reciprocal axes of the conventional cell, and run from Γ up to the wave that doubles the primitive cell. A point with * is interpolated, which is least sure for the lowest branches, and can make a real mode imaginary. At ζ = 0 the longitudinal modes have their shift for that direction.", "Wavevectors q are in the reciprocal axes of the conventional cell.", "The values leave out spin–orbit coupling.", "The remaining notes are on the crystal's structure and ground state.", "The gap in r²SCAN is typically 20 to 30% too narrow, by our tests."], "values": {"has_imaginary_modes": false, "highest_frequency_cm-1": 739, "optical_frequencies_at_gamma_cm-1": [53, 55, 58, 64, 67, 74, 79, 82, 84, 88, 91, 91, 97, 103, 106, 107, 108, 120, 126, 132, 155, 157, 158, 181, 189, 190, 208, 229, 235, 251, 271, 357, 417, 508, 529, 546, 573, 590, 594, 619, 620, 635, 636, 686, 687], "highest_longitudinal_frequency_at_gamma_cm-1": 739, "frequencies_at_zone_boundary_cm-1": {"q = (1/2, 0, 0)": [39, 39, 41, 41, 64, 64, 68, 68, 74, 74, 85, 85, 90, 90, 95, 95, 97, 97, 104, 104, 116, 116, 147, 147, 178, 178, 193, 193, 202, 202, 205, 205, 297, 297, 341, 341, 553, 553, 554, 554, 600, 600, 620, 620, 638, 638, 687, 687], "q = (0, 1/2, 0)": [46, 46, 54, 54, 69, 69, 80, 80, 82, 82, 87, 87, 95, 95, 96, 96, 100, 100, 107, 107, 146, 146, 151, 151, 174, 174, 178, 178, 227, 227, 237, 237, 258, 258, 387, 387, 514, 514, 579, 579, 583, 583, 601, 601, 669, 669, 691, 691], "q = (0, 0, 1/2)": [47, 47, 47, 47, 63, 63, 66, 66, 73, 73, 86, 86, 90, 90, 91, 91, 94, 94, 106, 106, 116, 116, 146, 146, 164, 164, 178, 178, 205, 205, 238, 238, 262, 262, 387, 387, 520, 520, 573, 573, 584, 584, 619, 619, 659, 659, 687, 687], "q = (1/2, 0, 1/2)": [51, 51, 53, 53, 56, 56, 58, 58, 71, 71, 73, 73, 84, 84, 99, 99, 113, 113, 116, 116, 128, 128, 131, 131, 179, 179, 188, 188, 189, 189, 215, 215, 287, 287, 353, 353, 534, 534, 583, 583, 585, 585, 620, 620, 643, 643, 687, 687], "q = (0, 1/2, 1/2)": [52, 52, 57, 57, 63, 63, 67, 67, 70, 70, 86, 86, 93, 93, 101, 101, 109, 109, 114, 114, 140, 140, 146, 146, 185, 185, 204, 204, 214, 214, 229, 229, 250, 250, 389, 389, 515, 515, 577, 577, 582, 582, 614, 614, 671, 671, 685, 685], "q = (1/2, 1/2, 0)": [55, 55, 55, 55, 75, 75, 75, 75, 77, 77, 77, 77, 94, 94, 94, 94, 111, 111, 111, 111, 154, 154, 154, 154, 178, 178, 178, 178, 215, 215, 215, 215, 325, 325, 325, 325, 553, 553, 553, 553, 596, 596, 596, 596, 677, 677, 677, 677], "q = (1/2, 1/2, 1/2)": [56, 56, 56, 56, 76, 76, 76, 76, 83, 83, 83, 83, 93, 93, 93, 93, 108, 108, 108, 108, 146, 146, 146, 146, 194, 194, 194, 194, 209, 209, 209, 209, 320, 320, 320, 320, 558, 558, 558, 558, 596, 596, 596, 596, 675, 675, 675, 675]}, "dispersion_cm-1": {"(ζ, 0, 0)": {"ζ = 0": [0, 0, 0, 53, 55, 59, 64, 67, 74, 79, 82, 88, 91, 91, 94, 97, 103, 105, 108, 112, 120, 125, 132, 155, 157, 158, 183, 189, 190, 208, 229, 235, 251, 279, 357, 417, 508, 529, 546, 573, 594, 619, 619, 620, 635, 651, 686, 687], "ζ = 1/4*": [24, 30, 43, 50, 53, 64, 65, 65, 68, 82, 82, 85, 86, 87, 97, 99, 102, 102, 107, 108, 116, 120, 138, 154, 164, 175, 180, 187, 193, 205, 219, 226, 268, 297, 336, 390, 527, 544, 549, 569, 591, 614, 619, 620, 635, 646, 687, 687], "ζ = 1/2": [39, 39, 41, 41, 64, 64, 68, 68, 74, 74, 85, 85, 90, 90, 95, 95, 97, 97, 104, 104, 116, 116, 147, 147, 178, 178, 193, 193, 202, 202, 205, 205, 297, 297, 341, 341, 553, 553, 554, 554, 600, 600, 620, 620, 638, 638, 687, 687]}, "(0, ζ, 0)": {"ζ = 0": [0, 0, 0, 53, 55, 58, 64, 67, 74, 79, 82, 84, 91, 91, 97, 103, 105, 107, 108, 119, 125, 126, 132, 155, 157, 158, 181, 189, 208, 229, 235, 237, 251, 271, 357, 417, 508, 529, 546, 573, 590, 594, 619, 620, 635, 636, 686, 739], "ζ = 1/4*": [27, 35, 53, 56, 60, 64, 72, 80, 80, 83, 84, 86, 90, 90, 90, 97, 98, 106, 112, 112, 123, 141, 150, 153, 164, 168, 180, 183, 223, 226, 236, 240, 249, 264, 366, 407, 509, 523, 555, 576, 587, 595, 610, 612, 647, 651, 683, 725], "ζ = 1/2": [46, 46, 54, 54, 69, 69, 80, 80, 82, 82, 87, 87, 95, 95, 96, 96, 100, 100, 107, 107, 146, 146, 151, 151, 174, 174, 178, 178, 227, 227, 237, 237, 258, 258, 387, 387, 514, 514, 579, 579, 583, 583, 601, 601, 669, 669, 691, 691]}, "(0, 0, ζ)": {"ζ = 0": [0, 0, 0, 53, 55, 58, 64, 67, 74, 79, 82, 84, 88, 91, 97, 103, 105, 105, 107, 110, 120, 125, 132, 155, 157, 158, 181, 190, 190, 208, 229, 251, 259, 271, 357, 419, 508, 535, 546, 573, 590, 594, 619, 620, 636, 676, 686, 687], "ζ = 1/4*": [26, 26, 38, 56, 56, 60, 64, 67, 75, 77, 82, 83, 87, 90, 94, 100, 103, 104, 105, 107, 113, 124, 136, 153, 159, 165, 175, 187, 197, 206, 232, 247, 258, 269, 366, 409, 512, 530, 555, 577, 586, 590, 619, 620, 644, 671, 687, 687], "ζ = 1/2": [47, 47, 47, 47, 63, 63, 66, 66, 73, 73, 86, 86, 90, 90, 91, 91, 94, 94, 106, 106, 116, 116, 146, 146, 164, 164, 178, 178, 205, 205, 238, 238, 262, 262, 387, 387, 520, 520, 573, 573, 584, 584, 619, 619, 659, 659, 687, 687]}}, "density_of_states": {"bin_width_cm-1": 40, "percent_of_modes": [1, 20, 21, 7, 10, 7, 2, 2, 2, 2, 0, 0, 1, 4, 8, 4, 4, 4, 0]}, "mean_frequency_cm-1": 257, "mean_frequency_by_element_cm-1": {"Mg": 243, "Zn": 167, "N": 538, "I": 79}, "debye_temperature_of_the_mean_frequency_K": 492, "widest_gap_cm-1": 89, "branch_groups": [{"branches": 36, "range_cm-1": [0, 419], "kinetic_energy_percent": {"I": 33, "Zn": 31, "Mg": 30}}, {"branches": 8, "range_cm-1": [508, 628], "kinetic_energy_percent": {"N": 83, "Mg": 15}}, {"branches": 4, "range_cm-1": [635, 739], "kinetic_energy_percent": {"N": 81, "Zn": 18}}], "zero_point_energy_meV_per_atom": 47.7, "vibrational_free_energy_meV_per_atom": {"50 K": 47, "100 K": 43, "200 K": 24, "298 K": -4, "600 K": -128, "1000 K": -350}, "vibrational_entropy_J_per_K_mol_atoms": {"50 K": 4.6, "100 K": 12.1, "200 K": 23.2, "298 K": 31.1, "600 K": 46.9, "1000 K": 59.2}, "isochoric_heat_capacity_J_per_K_mol_atoms": {"50 K": 8.0, "100 K": 13.5, "200 K": 18.4, "298 K": 21.0, "600 K": 23.7, "1000 K": 24.5}, "isochoric_specific_heat_at_298_K_J_per_g_K": 0.364, "mean_on_site_force_constant_N_per_m": {"Mg": 112, "Zn": 194, "N": 261, "I": 52}, "rms_displacement_along_one_axis_at_298_K_Å": {"Mg": 0.119, "Zn": 0.112, "N": 0.091, "I": 0.116}, "rms_displacement_along_one_axis_at_0_K_Å": {"Mg": 0.063, "Zn": 0.049, "N": 0.055, "I": 0.044}, "rms_displacement_by_axis_at_298_K_Å": {"Mg": {"a": 0.097, "b": 0.145, "c": 0.11}, "Zn": {"a": 0.122, "b": 0.096, "c": 0.115}, "N": {"a": 0.094, "b": 0.086, "c": 0.093}, "I": {"a": 0.12, "b": 0.107, "c": 0.12}}}, "structure": {"cell": {"a": 6.659, "b": 6.071, "c": 8.229}, "sites": [["Mg", "4c", 0.1492, 0.25, 0.3145], ["Zn", "4a", 0, 0, 0], ["N", "4c", 0.448, 0.25, 0.3738], ["I", "4c", 0.424, 0.25, 0.8762]], "relaxed_in": "r²SCAN", "starting_structure": "a calculated one, made by putting other elements into a structure from the Materials Project or the Crystallography Open Database and relaxing it with the learned potential PET-OMat"}, "ground_state": {"method": "r²SCAN", "program": "dft", "energy_above_hull_meV_per_atom": 2, "magnetic_order": "none"}, "notes_on_the_results": {"notes": ["The zone's boundary is listed only where a wave doubles the cell. The softest mode there has 78% of its kinetic energy on I and 13% on Zn. I moves furthest."]}, "run_times": {"this_property": ["r²SCAN single point (16 atoms, 64 k-points): 27 s on 4 vCPUs (Intel Xeon).", "r²SCAN single point, 67 runs: from 6 s (16 atoms, 64 k-points) to 53 s (32 atoms, 32 k-points) on 16 vCPUs, summing to 32 min.", "r²SCAN DFPT permittivity and Born charges with their ground state (16 atoms, 36 k-points, further k-points of its own for the field's response): 32 s on 16 vCPUs (Intel Xeon).", "phonopy, phonon spectrum and thermal properties from given force constants (16 atoms): 3 s on 4 vCPUs (AMD EPYC).", "phonopy, phonon density of states from given force constants (16 atoms): 2 s on 4 vCPUs (AMD EPYC).", "phonopy, phonon dispersion from given force constants (16 atoms): 2 s on 4 vCPUs (AMD EPYC).", "Together these used 8.7 vCPU-hours."]}}